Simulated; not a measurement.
{"formula": "La4AuIn12", "space_group": "Im-3m", "property": "plasma frequency and Fermi velocity", "method": {"name": "r²SCAN", "program": "The DFT code and BoltzTraP2 26.3.1", "known_error": "In our tests on 28 metals, its plasma frequencies missed the measured ones by 13% in the median and were mostly too high, most of all in the magnets Fe and FeSn, at 1.7 and 2.6 times the measured."}, "notes": ["BoltzTraP2 interpolated the bands from 328 irreducible k-points. The sums over the Fermi surface are at 300 K, without spin–orbit coupling. The plasma frequency is Drude's, unscreened. All electrons are taken to have one mean free path λ, which isn't calculated. Correlations that make electrons heavier are left out."], "values": {"plasma_frequency_eV": 3.53, "rms_fermi_velocity_1e5_m_per_s": 5.34, "resistivity_times_mean_free_path_1e-16_ohm_m2": 23.4}, "structure": {"cell": {"a": 9.641}, "sites": [["La", "8c", 0.25, 0.25, 0.25], ["Au", "2a", 0, 0, 0], ["In", "12d", 0.25, 0, 0.5], ["In", "12e", 0.2926, 0, 0]], "relaxed_in": "r²SCAN", "starting_structure": "a calculated one from the Alexandria database"}, "ground_state": {"method": "r²SCAN", "program": "dft", "energy_above_hull_meV_per_atom": 11, "magnetic_order": "none"}, "notes_on_the_results": {"notes": ["On their own k-mesh, these sums have 0.44 states per eV and atom at the Fermi level."]}, "run_times": {"this_property": ["r²SCAN single point with band energies (17 atoms, 5×5×5 k-mesh, bands at 16 k-points): 28 s on 4 vCPUs (AMD EPYC).", "r²SCAN single point with band energies, 8 runs (17 atoms, 5×5×5 k-mesh): from 12 s (bands at 29 k-points) to 61 s (bands at 320 k-points) on 16 vCPUs (AMD EPYC), summing to 5.5 min.", "BoltzTraP2, band interpolation and Boltzmann transport, 5 runs (17 atoms, 7 bands): from 4 s (16 irreducible k-points) to 10 s (328 irreducible k-points) on 4 vCPUs (AMD EPYC), summing to 33 s.", "Together these used 92 vCPU-minutes."]}}